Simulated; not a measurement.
{"formula": "La2HfPt4Ge3", "space_group": "P-4m2", "property": "relaxed structure and formation energy", "method": {"name": "r²SCAN", "program": "our DFT code", "known_error": "On alloys and other crystals with few anions or none in our tests, it missed measured formation enthalpies by 0.05 eV per atom and volumes by 1.5% on average. Its competing phases and elements may have used any of our builds. Put on one zero, their energies agreed within 0.13 meV per atom in nine of ten, but about one magnetic run in fifty ended in another state."}, "notes": ["A learned potential took the relaxation's first steps, and DFT finished it. No distortion of lower symmetry was looked for, except any that an order of spins or orbitals brings, so the crystal may be unstable against one.", "The values with spin–orbit coupling rest on a further run, with no atom moved. All the others leave it out. In our tests on six compounds, our DFT code and VASP differed by 0.01 eV per atom on average in the coupling's effect on the formation energy.", "The hull is built from a list of measured and predicted phases of these elements, in the same method. Most of those were relaxed by a learned potential and then loosely by DFT, which in a few left the potential's cell as it was.", "In our tests the cohesive energies of 22 transition metals missed by 0.4 eV per atom on average, and a compound carries its elements' errors in proportion.", "The states at the Fermi level are averaged over about 0.1 eV.", "A label such as Pt1 counts that element's sites, in the structure's order.", "The formation energy is relative to double hcp La, hcp Hf, fcc Pt and diamond Ge.", "Our list of phases has no other structure of this formula, so none was compared."], "structure": {"cell": {"a": 4.369, "c": 10.573}, "sites": [["La", "2g", 0, 0.5, 0.2646], ["Hf", "1a", 0, 0, 0], ["Pt", "1c", 0.5, 0.5, 0.5], ["Pt", "1d", 0, 0, 0.5], ["Pt", "2g", 0, 0.5, 0.8595], ["Ge", "1b", 0.5, 0.5, 0], ["Ge", "2g", 0, 0.5, 0.6258]], "relaxed_in": "r²SCAN", "before_relaxation": {"source": "a calculated one from the Alexandria database", "space_group": "P-4m2", "cell": {"a": 4.404, "c": 10.577}, "sites": [["La", "2g", 0, 0.5, 0.2637], ["Hf", "1a", 0, 0, 0], ["Pt", "1c", 0.5, 0.5, 0.5], ["Pt", "1d", 0, 0, 0.5], ["Pt", "2g", 0, 0.5, 0.8599], ["Ge", "1b", 0.5, 0.5, 0], ["Ge", "2g", 0, 0.5, 0.6252]]}}, "values": {"formation_energy_eV_per_atom": -1.045, "energy_above_hull_meV_per_atom": 99, "cohesive_energy_eV_per_atom": 5.9, "band_gap_eV": 0.0, "states_at_fermi_level_per_eV_per_atom": 0.65, "unenhanced_sommerfeld_coefficient_mJ_per_K2_per_mol_of_atoms": 1.52, "density_g_per_cm3": 11.97, "volume_Å3_per_atom": 20.18, "magnetic_order": "none", "formation_energy_with_spin_orbit_eV_per_atom": -1.034, "band_gap_with_spin_orbit_eV": 0.0, "states_at_fermi_level_with_spin_orbit_per_eV_per_atom": 0.65, "dimensions_of_bonding": 3, "is_polar": false, "nearest_neighbours_Å": {"Pt–Ge": 2.47, "Hf–Pt": 2.64, "La–Ge": 3.3}, "neighbours": {"La": "6 Ge (4 at 3.30 and 2 at 3.55 Å), 8 Pt (4 at 3.31 and 4 at 3.36 Å) and 2 Hf at 3.55 Å [1 more Ge at 3.82 Å]", "Hf": "4 Pt at 2.64 Å, 4 Ge at 3.09 Å and 4 La at 3.55 Å [distorted cuboctahedron]", "Pt1 and Pt2": "4 Ge at 2.56 Å, 4 Pt at 3.09 Å and 4 La at 3.31 Å", "Pt3": "3 Ge (1 at 2.47 and 2 at 2.64 Å), 2 Hf at 2.64 Å and 4 La at 3.36 Å", "Ge1": "4 Pt at 2.64 Å, 4 Hf at 3.09 Å and 4 La at 3.55 Å [distorted cuboctahedron]", "Ge2": "5 Pt (1 at 2.47 and 4 at 2.56 Å) and 4 La at 3.30 Å [1 more La at 3.82 Å]"}, "lowest_mixture_of_other_formulas": [{"formula": "LaPtGe", "space_group": "I4_1md", "share_of_atoms": 0.5, "formation_energy_eV_per_atom": -1.206, "structure_is_from": "the Materials Project"}, {"formula": "HfPtGe", "space_group": "F-43m", "share_of_atoms": 0.2, "formation_energy_eV_per_atom": -1.07, "structure_is_by_analogy": true}, {"formula": "LaPt2Ge2", "space_group": "P2_1/c", "share_of_atoms": 0.167, "formation_energy_eV_per_atom": -1.045, "structure_is_from": "the Materials Project"}, {"formula": "HfPt3", "space_group": "P6_3/mmc", "share_of_atoms": 0.133, "formation_energy_eV_per_atom": -1.15, "structure_is_from": "the Materials Project"}], "energy_above_that_mixture_meV_per_atom": 99}, "notes_on_the_results": {"notes": ["No lower state came from starting with parallel spins."]}, "run_times": {"relaxation_and_ground_state": ["The learned potential PET-MAD, first guess at the structure, which DFT may not use (10 atoms): 11 s on 4 vCPUs (AMD EPYC).", "Our DFT code, r²SCAN single point, 5 runs (10 atoms): from 12 s (192 k-points, light settings) to 42 s (432 k-points) on 4 vCPUs, summing to 2.2 min.", "Our DFT code, r²SCAN relaxation (10 atoms, 196 k-points, 7 steps): 18 s on 16 vCPUs (AMD EPYC).", "Our DFT code, r²SCAN single point with band energies (10 atoms, 256 k-points, bands at 121 k-points): 12 s on 16 vCPUs (AMD EPYC).", "Our DFT code, r²SCAN single point with density of states (10 atoms, 147 k-points, 1,176-point k-mesh for the density of states): 14 s on 16 vCPUs (AMD EPYC).", "Our DFT code, r²SCAN+SOC single point with density of states (10 atoms, 147 k-points, 1,176-point k-mesh for the density of states): 43 s on 16 vCPUs (AMD EPYC).", "Together these used 33 vCPU-minutes."]}}